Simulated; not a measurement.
{"formula": "CeRhGe", "space_group": "Pnma", "property": "magnetic ordering temperature, exchange couplings and magnons", "method": {"name": "r²SCAN linear response, with a classical Monte Carlo", "program": "The DFT code and UppASD 6.0.2"}, "notes": ["The spins are turned slightly, with all the electrons free to relax, and the energy is mapped on E = −Σ J e·e over pairs of unit vectors, so a positive J favours parallel spins.", "The response is on a k-mesh of 128 points, with 132 empty bands and a smearing of 0.05 eV.", "The Curie–Weiss temperature is much rougher than an ordering temperature, and can have the wrong sign where couplings compete.", "The remaining notes are on the crystal's structure and ground state.", "A real form can lie above another if it is made at high pressure or temperature. DFT can also misrank two forms, as r²SCAN puts rutile above anatase, and hcp Co above bcc.", "r²SCAN leaves the 4f electron of trivalent Ce at the Fermi level, which can make an insulator a metal. A partly filled 4f shell has several states in r²SCAN, and a calculation can end in one that is up to 0.1 eV per atom above the lowest.", "r²SCAN can give a metal moments that are too large, or that the real one lacks, and can choose the wrong order."], "caution": "Some of these results are doubtful; see the notes after them.", "structure": {"cell": {"a": 7.481, "b": 4.453, "c": 7.023}, "sites": [["Ce", "4c", 0.0147, 0.25, 0.1724], ["Rh", "4c", 0.3657, 0.25, 0.9318], ["Ge", "4c", 0.1982, 0.25, 0.6122]], "relaxed_in": "r²SCAN", "starting_structure": "a measured one from the Crystallography Open Database"}, "values": {"neel_temperature_K": null}, "measured": ["The measured magnetic order is antiferromagnetic, at 2 K, by neutron diffraction, on a powder (Hartwig, Experimental report 5-31-2439, 2016).", "The measured Néel temperature is 9.4 K, by resistivity and magnetic susceptibility (quoted by Hartwig, Experimental report 5-31-2439, 2016).", "A real order can be non-collinear, or repeat over a longer distance than any of the few arrangements that are calculated."], "ground_state": {"method": "r²SCAN", "program": "dft", "energy_above_hull_meV_per_atom": 25, "magnetic_order": "antiferromagnetic", "kind_of_order_is_decided_in_this_method": false}, "notes_on_the_results": {"notes": ["Because of the f moments of Ce, none of the figures below is given as a value.", "In this calculation it is a metal. Its spins are Ce 0.86 μB, with what they induce around them. Spin–orbit coupling is left out, and the functional describes the f moments of Ce badly, so what follows may be far from the truth.", "The chief couplings in meV, each with the first atom's number of such neighbours and how their spins lie: Ce–Ce +0.50 (2 at 3.30 Å, opposed), −1.78 (2 at 3.90 Å, opposed), −1.21 (2 at 4.45 Å, parallel), −1.52 (2 at 5.12 Å, opposed), −0.57 (4 at 5.92 Å, opposed), +0.41 (2 at 7.02 Å, parallel), −0.41 (2 at 7.02 Å, opposed).", "All of one atom's couplings add up to: Ce +8.74 meV. In such a sum each counts as positive where it favours this order. The model fades them out between 7 and 14 Å, and each sum is of the faded ones, though the chief couplings are given whole. In the model, parallel spins lie 9.4 meV per spin above this order, with the structure held.", "In the model this order is stable against every small turn, so no spiral, canting or other order lies lower.", "In a classical Monte Carlo (UppASD) it orders at 26 K, against 34 K in mean field. Moments this small change their size as they turn, which the model leaves out, so the temperatures may be wrong by a factor of two or more. Couplings that oppose this order cancel 36% of those that favour it. The Monte Carlo's figure is sensitive to errors in that share. The Curie–Weiss temperature is −39 K.", "Magnons, by UppASD's linear spin-wave theory without anisotropy: their band is 27 meV wide, and long waves travel at 12 km/s in the fastest direction and 6.5 in the slowest. The higher magnons would be broadened by the electrons' spin flips.", "The remaining notes are on the crystal's structure and ground state.", "Started from a learned potential's guess instead, DFT relaxes the crystal into another form, with space group Pnma and 19.77 Å³ per atom, which is 3 meV per atom lower.", "The crystal lies 25 meV per atom above another structure of this formula, one from Alexandria in space group Pmmn."]}, "run_times": {"this_property": ["r²SCAN single point (12 atoms, 60 k-points, spin-polarised, light settings): 2.2 min on 4 vCPUs (AMD EPYC).", "r²SCAN single point with exchange couplings (12 atoms, 128 k-points, spin-polarised): 8.4 min on 16 vCPUs (AMD EPYC).", "UppASD, classical Heisenberg Monte Carlo temperature scan with the model's ground state and spin waves (4 spins and 404 couplings per cell, supercells of some thousands of spins): 43 s on 16 vCPUs (AMD EPYC).", "Together these used 2.6 vCPU-hours."]}}